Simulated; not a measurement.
{"formula": "ZrNi2", "space_group": "Cmcm", "property": "orbital make-up of the electronic states", "method": {"name": "r²SCAN, with Löwdin's projections of the states", "program": "our DFT code", "known_error": "In our tests on 61 crystals, our DFT code and VASP agreed within 0.05 eV on a centre and 1 point on a share nine times in ten, but another choice of orbitals often changes a share by 10 to 60% of itself, and typically moves a centre by 0.1 eV, or by 0.3 for an early metal's d and 0.7 for a metal's p."}, "notes": ["Our DFT code projects the states on free atoms' orbitals, made orthogonal by Löwdin's method, and our own script averages over energy, so counts and shares are approximate.", "A shell's centre is the mean energy of the middle 80% of its filled states, over all its element's atoms, and its marks are the means around their 10% and 90% points. Its count includes its share of the bonds, so a formally empty shell has one too.", "Energies are from the Fermi level, and states are counted down to −12 eV, or −17 for Zr 4d. A shell may have gaps between its marks, so its centre is a mean and needn't be a level. Weight in a distant band can pull a mark far out, and the centre too.", "Densities of states are of both spins, and are converged to about 5%, except beside narrow peaks and in dips. Those at the Fermi level are averaged over about 0.1 eV, so beside a steep edge they take in its tail.", "The rest of the states lies in shells that aren't named, such as most elements' outer s, or in no orbital, as between the atoms. Most metals' empty p shells aren't projected on, so their neighbours' counts and shares take in part of that weight."], "values": {"filled_shells": {"Zr 4d": {"electrons_per_atom": 3.2, "centre_eV": -2.59, "lower_mark_eV": -4.6, "upper_mark_eV": -0.4}, "Ni 3d": {"electrons_per_atom": 8.8, "centre_eV": -2.21, "lower_mark_eV": -3.6, "upper_mark_eV": -1.0}}, "states_at_the_fermi_level_per_eV_per_atom": 0.77, "mean_states_per_eV_per_atom_in_ranges_from_the_fermi_level": {"−1.5 to 0 eV": 1.41, "−0.3 to 0 eV": 0.73, "0 to 0.3 eV": 0.72, "0 to 1.5 eV": 0.82}, "shares_at_the_fermi_level_percent": {"Ni 3d": 44, "Zr 4d": 41, "the rest": 16}, "states_at_the_fermi_level_per_eV_per_atom_of_its_element": {"Zr 4d": 0.94, "Ni 3d": 0.51}}, "structure": {"cell": {"a": 3.883, "b": 8.765, "c": 4.993}, "sites": [["Zr", "4c", 0, 0.3024, 0.25], ["Ni", "4a", 0, 0, 0], ["Ni", "4c", 0, 0.5957, 0.25]], "relaxed_in": "r²SCAN", "starting_structure": "a calculated one from the Alexandria database"}, "ground_state": {"method": "r²SCAN", "program": "our DFT code", "energy_above_hull_meV_per_atom": 17, "magnetic_order": "none"}, "notes_on_the_results": {"notes": ["Within 1.5 eV of the Fermi level the density of states, per eV and atom and averaged over about 0.1 eV, is highest (3.20) at −1.20 eV. Within 1.5 eV of the Fermi level it is lowest (0.66) at −0.30 eV."]}, "run_times": {"this_property": ["Our DFT code, r²SCAN single point with density of states (6 atoms, 700 k-points, 4,693-point k-mesh for the density of states): 29 s on 16 vCPUs (Intel Xeon)."]}}